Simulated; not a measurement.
{"formula": "NbO2", "space_group": "I4_1/a", "property": "an insulator's onset of absorption, refractive index and limiting solar efficiency", "method": {"name": "an absorption spectrum, starting from the crystal as relaxed in r²SCAN", "program": "dft", "settings": {"gap": "G0W0", "wavelength": 589, "thickness": 500}, "run_in": "r²SCAN", "by_quantity": ["optical gap: r²SCAN with independent particles and G₀W₀'s gap, where absorption reaches 1 per μm; by direct transitions alone, 0.20 eV above the indirect gap", "band gap: G₀W₀ from r²SCAN", "birefringence: r²SCAN with independent particles and G₀W₀'s gap, at long wavelengths; in size", "electronic permittivity: r²SCAN with independent particles and G₀W₀'s gap; a mean over directions", "refractive index: r²SCAN with independent particles and G₀W₀'s gap, at long wavelengths; a mean over directions"], "in_general": "Direct transitions are summed as independent particles, usually on r²SCAN's bands, and all are moved by one shift, to the chosen method's least direct gap. Excitons, local fields, phonons and spin–orbit coupling are left out. Abbe numbers are typically a quarter too high, and absorption near the edge is often only half the measured. The DFT code gives the shifted dielectric function and the gap's transitions, from few k-points, since it interpolates by k·p theory. Our own scripts work out the absorption, indices, Kane energy and a film's limiting efficiency under NREL's ASTM G173 spectrum.", "caveats": ["A shift to G₀W₀'s gap, with no excitons to draw the absorption back down, tends to make the index and its dispersion too low, most where the gap is wide."]}, "notes": ["A shift to G₀W₀'s gap, with no excitons to draw the absorption back down, tends to make the index and its dispersion too low, most where the gap is wide. Our tests of the index and the Abbe number were with HSE06's gap."], "values": {"photon_energy_at_which_absorption_reaches_1_per_μm_in_eV": "1.46 (by direct transitions alone, 0.20 eV above the indirect gap)", "height_of_the_onset_of_absorption_above_the_band_gap_in_eV": 0.2, "Kane_energy_of_the_transition_across_the_least_direct_gap_in_eV": 0.0, "spread_of_the_onset_of_absorption_between_polarisations_in_eV": 0.0, "absorption_coefficient_at_589_nm_in_per_μm": 24.72, "limiting_solar_efficiency_of_a_film_500_nm_thick_in_%": 27.4, "refractive_index_at_589_nm": 2.66, "refractive_index_at_589_nm_if_that_lies_below_the_direct_gap": null, "long-wave_refractive_index_by_independent_particles": 2.97, "electronic_permittivity_by_independent_particles": 8.83, "birefringence_at_589_nm": 0.922, "birefringence_at_589_nm_if_that_lies_below_the_direct_gap": null, "long-wave_birefringence_by_independent_particles": 0.286, "Abbe_number": null, "band_gap_by_G₀W₀_to_which_the_spectrum_is_moved_in_eV": 1.27}, "structure": {"origin_choice": 2, "cell": {"a": 13.728, "c": 5.99}, "sites": [["Nb", "16f", 0.114, 0.1244, 0.4737], ["Nb", "16f", 0.1251, 0.3845, 0.2205], ["O", "16f", 0.0127, 0.3743, -0.0101], ["O", "16f", 0.0258, 0.3757, 0.5032], ["O", "16f", 0.125, 0.0238, 0.7486], ["O", "16f", 0.125, 0.0129, 0.2573]], "relaxed_in": "r²SCAN", "starting_structure": "a measured one from the Crystallography Open Database"}, "notes_on_the_results": {"notes": ["Optical spectrum by independent particles, in the DFT code with r²SCAN, without excitons, local fields, phonons or spin–orbit coupling. Every transition is moved up by 0.60 eV, which makes the least direct gap the same as in G₀W₀ from r²SCAN, 1.39 eV. The band gap in G₀W₀ from r²SCAN is 1.27 eV, and without phonons nothing is absorbed between the two.", "The transition across r²SCAN's least direct gap, at Γ, is forbidden or nearly so: its Kane energy 2|p|²/m is under 0.01 eV. No transition at that point up to 3.0 eV higher has a mean Kane energy of 1 eV.", "Averaged over polarisations, absorption reaches 1 per μm (10⁴ cm⁻¹) at 1.46 eV, which is 0.20 eV above the band gap of 1.27 eV, and 10 per μm at 1.58 eV. At 589 nm (2.10 eV) it is 25 per μm.", "Up to 8 eV, the mean ε₂ has peaks of 8.9 at 1.7 eV, 6.8 at 4.5 eV and 7.3 at 6.4 eV.", "With the ions held, the mean permittivity is 8.83 in the static limit, for a long-wave index of 2.97 and a birefringence of 0.286. At 589 nm the mean refractive index is 2.66 (2.39 across c and 3.31 along c), with a birefringence of 0.922. That photon's energy lies above the direct gap, so the index there is the real part of a complex one, and can change fast with the wavelength. The mean index doesn't rise from 656 nm to 486, where it is 2.87 and 2.71, so it has no Abbe number.", "Sunlight (AM1.5G) offers 36.8 mA/cm² above the band gap of 1.27 eV, of which a film 500 nm thick on a mirror, with no reflection at its front, absorbs 30.7 by direct transitions. With only the radiative loss of a perfect absorber with that gap, the film's efficiency would be 27.4%."]}, "run_times": {"this_calculation": ["G₀W₀@r²SCAN quasiparticle energies with their ground state, 3 runs (48 atoms): from 77 s (1 k-point, 1,579 bands, 105 eV screening cutoff) to 7.8 min (1 k-point, 2,916 bands, 165 eV screening cutoff) on 16 vCPUs (AMD EPYC), summing to 14 min.", "G₀W₀@r²SCAN quasiparticle energies with their ground state, 2 runs (48 atoms): 10 min (1 k-point, 5,573 bands, 260 eV screening cutoff) and 28 min (24 k-points, 1,482 bands, 100 eV screening cutoff) on 60 vCPUs (Intel Xeon).", "G₀W₀@r²SCAN quasiparticle energies with their ground state (48 atoms, 1 k-point, 1,482 bands, 100 eV screening cutoff): 3.4 min on 4 vCPUs (AMD EPYC).", "r²SCAN single point with band energies (48 atoms, 48 k-points, bands at 6 k-points): 12 s on 16 vCPUs (AMD EPYC).", "r²SCAN single point with independent-particle optics, 2 runs (48 atoms, 81 k-points): 29 s (1 k-point for the optics, 139 empty bands) and 19 min (208 empty bands) on 16 vCPUs (AMD EPYC).", "Together these used 48 vCPU-hours."]}}